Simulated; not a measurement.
{"formula": "Ca2Au3In", "space_group": "Imm2", "property": "plasma frequency and Fermi velocity", "method": {"name": "r²SCAN", "program": "The DFT code and BoltzTraP2 26.3.1", "known_error": "In our tests on 28 metals, its plasma frequencies missed the measured ones by 13% in the median and were mostly too high, most of all in the magnets Fe and FeSn, at 1.7 and 2.6 times the measured."}, "notes": ["BoltzTraP2 interpolated the bands from 1734 irreducible k-points. The sums over the Fermi surface are at 300 K, without spin–orbit coupling. The plasma frequency is Drude's, unscreened. All electrons are taken to have one mean free path λ, which isn't calculated. Correlations that make electrons heavier are left out."], "structure": {"cell": {"a": 4.066, "b": 4.117, "c": 17.927}, "sites": [["Ca", "2a", 0, 0, 0], ["Ca", "2b", 0, 0.5, 0.2181], ["Au", "2a", 0, 0, 0.4206], ["Au", "2a", 0, 0, 0.5705], ["Au", "2b", 0, 0.5, 0.6704], ["In", "2b", 0, 0.5, 0.823]], "relaxed_in": "r²SCAN", "starting_structure": "a calculated one from the Alexandria database"}, "values": {"plasma_frequency_eV": 4.79, "rms_fermi_velocity_1e5_m_per_s": 6.43, "resistivity_times_mean_free_path_1e-16_ohm_m2": 15.5, "lowest_plasma_frequency_eV": 4.24, "highest_plasma_frequency_eV": 5.54, "resistivity_times_mean_free_path_along_best_axis_1e-16_ohm_m2": 11.0, "resistivity_times_mean_free_path_along_worst_axis_1e-16_ohm_m2": 19.9}, "ground_state": {"method": "r²SCAN", "program": "dft", "energy_above_hull_meV_per_atom": 85, "magnetic_order": "none"}, "notes_on_the_results": {"notes": ["The plasma frequency is 5.54 eV along c, 4.51 along a and 4.24 along b, with a root mean square of 4.79. On their own k-mesh, these sums have 0.53 states per eV and atom at the Fermi level.", "The resistivity times λ is 11.0 × 10⁻¹⁶ Ω m² along c, 18.8 along a and 19.9 along b, with a harmonic mean of 15.5."]}, "run_times": {"this_property": ["r²SCAN single point with band energies (6 atoms, 320 k-points, bands at 98 k-points): 31 s on 4 vCPUs (Intel Xeon).", "r²SCAN single point with band energies, 6 runs (6 atoms, 320 k-points): from 21 s (bands at 282 k-points) to 82 s (bands at 1,734 k-points) on 16 vCPUs (Intel Xeon), summing to 3.7 min.", "BoltzTraP2, band interpolation and Boltzmann transport, 4 runs (6 atoms, 5 bands): from 9 s (98 irreducible k-points) to 28 s (1,734 irreducible k-points) on 4 vCPUs (AMD EPYC), summing to 65 s.", "Together these used 66 vCPU-minutes."]}}